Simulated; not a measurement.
{"formula": "Fr4PuO5", "space_group": "I4", "property": "relaxed structure and formation energy", "method": {"name": "r²SCAN+U (U = 1 eV on Pu)", "program": "dft", "known_error": "On 18 oxides and halides of Np and Pu in our tests, each left out of the fit of its elements' energies, it missed measured formation enthalpies by 0.04 eV per atom on average, but, partly against estimated enthalpies, it put some halides 0.05 to 0.27 too low."}, "notes": ["DFT took every step of the relaxation. No distortion of lower symmetry was looked for, except any that an order of spins or orbitals brings, so the crystal may be unstable against one.", "The values with spin–orbit coupling rest on a further run, with no atom moved and the spins started along c. All the others leave it out.", "The hull is built from a list of measured and predicted phases of these elements, in the same method. Most of those were relaxed by a learned potential and then loosely by DFT, which in a few left the potential's cell as it was.", "The energies of the metals with a U, and of O₂, F₂ and Cl₂, each have a shift that is fitted to measured formation enthalpies.", "The density takes Pu's mass number as 244.", "A label such as O1 counts that element's sites, in the structure's order.", "The formation energy is relative to bcc Fr (a calculated form, as the solid has never been made), Pu's fitted energy and O₂'s fitted energy.", "Our list of phases has no other structure of this formula, so none was compared.", "Nearly all the compounds of Fr from which the hull is built are copies of like elements' compounds, so a missing competing phase is likelier than usual.", "The moments on plutonium are the spins alone, without the orbital moment, which opposes the spin and is usually as large or larger. The real moments on plutonium, and their order, may be quite different, or they may vanish.", "Francium and plutonium have no stable isotopes, so this crystal is radioactive.", "Its gap is called direct or indirect in the zone of the magnetic cell, which is twice as large as the crystal's primitive cell and folds its bands.", "The formation energy isn't corrected for spin–orbit coupling.", "In our tests on NpO₂ and PuO₂, the gap in r²SCAN+U was 0.9 to 1.4 eV too narrow (against the measured gaps in McCleskey et al., J. Appl. Phys. 113, 013515, 2013).", "r²SCAN+U can choose the wrong magnetic order, or give one to a crystal that really has none."], "caution": "Some of these results are doubtful; see the notes after them.", "values": {"formation_energy_eV_per_atom": -2.036, "energy_above_hull_meV_per_atom": 8, "band_gap_eV": 1.79, "gap_is_direct": true, "least_direct_gap_eV": 1.79, "density_g_per_cm3": 7.79, "volume_Å3_per_atom": 25.92, "magnetic_order": "antiferromagnetic", "kind_of_order_is_decided_in_this_method": true, "net_moment_μB_per_formula_unit": 0.0, "band_gap_with_spin_orbit_eV": 1.78, "dimensions_of_bonding": 3, "is_polar": true, "nearest_neighbours_Å": {"Pu–O": 2.0, "Fr–O": 2.99}, "neighbours": {"Fr": "6 O (5 at 2.99 to 3.21 and 1 at 3.79 Å)", "Pu": "5 O (4 at 2.00 and 1 at 2.07 Å) [PuO₅ square pyramid]", "O1": "1 Pu at 2.07 Å and 4 Fr at 2.99 Å", "O2": "1 Pu at 2.00 Å and 5 Fr (4 at 3.03 to 3.21 and 1 at 3.79 Å)"}, "lowest_mixture_of_other_formulas": [{"formula": "Fr5PuO6", "space_group": "C2/m", "share_of_atoms": 0.8, "formation_energy_eV_per_atom": -1.952, "structure_is_by_analogy": true}, {"formula": "Fr2PuO3", "space_group": "Cmc2_1", "share_of_atoms": 0.2, "formation_energy_eV_per_atom": -2.408, "structure_is_by_analogy": true}], "energy_above_that_mixture_meV_per_atom": 8}, "structure": {"cell": {"a": 9.169, "c": 6.166}, "sites": [["Fr", "8c", 0.0969, 0.2971, 0], ["Pu", "2a", 0, 0, 0.4735], ["O", "2a", 0, 0, 0.1373], ["O", "8c", 0.0729, 0.2046, 0.5014]], "relaxed_in": "r²SCAN+U (U = 1 eV on Pu)", "before_relaxation": {"source": "a guess, made by putting other elements into another crystal's structure, with its cell estimated from like compounds, by learned potentials and a fit to DFT's volumes", "space_group": "I4", "cell": {"a": 9.128, "c": 6.217}, "sites": [["Fr", "8c", 0.0932, 0.2981, 0], ["Pu", "2a", 0, 0, 0.4778], ["O", "2a", 0, 0, 0.1418], ["O", "8c", 0.0732, 0.2112, 0.5011]]}}, "notes_on_the_results": {"notes": ["The relaxed crystal is itself among the listed phases, one built by analogy with a form of Cs₄PuO₅.", "Occupations of the f shells' natural orbitals, out of 1 for each spin, with U = 1 eV on Pu: Pu, majority 0.99, 0.96, 0.51 × 2, 0.25, 0.18 × 2 and minority 0.33 × 2, 0.17, 0.15 × 2, 0.11, 0.00. These 5f orbitals are found without spin–orbit coupling, which would mix them, so the real states are combinations of them.", "The electrons with a U may settle in several states, and this is the lowest that a search found in this cell."]}, "run_times": {"relaxation_and_ground_state": ["r²SCAN+U single point, 8 runs: from 15 s (10 atoms, 32 k-points, light settings) to 2.2 min (10 atoms, 192 k-points, spin-polarised) on 4 vCPUs (Intel Xeon), summing to 9.3 min.", "r²SCAN+U single point, 5 runs (spin-polarised): from 23 s (20 atoms, 18 k-points, light settings) to 2.5 min (20 atoms, 96 k-points) on 16 vCPUs (Intel Xeon), summing to 4.5 min.", "r²SCAN+U search for the lowest filling of the orbitals, 2 runs (spin-polarised, light settings): 47 s (20 atoms, 6 k-points) and 2.6 min (10 atoms, 3×3×3 k-mesh) on 4 vCPUs (Intel Xeon).", "r²SCAN+U relaxation (10 atoms, 32 k-points, spin-polarised, 7 steps): 4.5 min on 4 vCPUs (Intel Xeon).", "r²SCAN+U single point with band energies, 3 runs (20 atoms, spin-polarised): from 77 s (18 k-points, bands at 15 k-points) to 3.4 min (96 k-points, bands at 45 k-points) on 16 vCPUs, summing to 7.6 min.", "r²SCAN+U+SOC single point with band energies (20 atoms, 18 k-points, bands at 15 k-points): 6.0 min on 16 vCPUs (Intel Xeon).", "Together these used 6.0 vCPU-hours."]}}